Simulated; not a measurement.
{"formula": "SrMnIrO6", "space_group": "P312", "property": "orbital make-up of the electronic states", "method": {"name": "r²SCAN+U (U = 1.7 eV on Mn), with Löwdin's projections of the states", "program": "our DFT code", "known_error": "In our tests on eleven compounds of Cr to Ni, VASP's U, which acts on other orbitals than our DFT code's, gave the d states 1 to 9 points more of the valence edge, in one made the lowest empty state another band's, and moved the d states' centre up by up to 0.4 eV and the anion's p down by up to 0.6 in the five where those were compared, while another choice of orbitals often changes a share by 10 to 60% of itself."}, "notes": ["Our DFT code projects the states on free atoms' orbitals, made orthogonal by Löwdin's method, and our own script averages over energy, so counts and shares are approximate.", "A shell's centre is the mean energy of the middle 80% of its filled states, over all its element's atoms, and its marks are the means around their 10% and 90% points. Its count includes its share of the bonds, so a formally empty shell has one too.", "What a shell has below the lowest energy that is counted, as in the 2s bands of N, O and F, is left out, so its count can be short.", "Energies are from the valence-band top, and states are counted down to −12 eV. A shell may have gaps between its marks, so its centre is a mean and needn't be a level. Weight in a distant band can pull a mark far out, and the centre too.", "The U lowers the filled states of the shell that it acts on and raises the empty ones, so these figures depend on its size.", "The shares of the highest filled and the lowest empty state are means over any states that are degenerate with them. Those within 0.3 eV can differ, since a flatter band nearby can outweigh that state.", "The rest of the states lies in shells that aren't named, such as most elements' outer s, or in no orbital, as between the atoms. Most metals' empty p shells aren't projected on, so their neighbours' counts and shares take in part of that weight.", "The empty d shell of Sr is projected on for the shares, and not for the counts.", "The d shell of Sr is wide enough to take in part of the neighbours' states, so its weight in the filled states can be too high.", "These states are calculated without spin–orbit coupling, which would split Ir 5d.", "The remaining notes are on the crystal's structure and ground state.", "The magnetic orders were compared without spin–orbit coupling, which is strong on Ir, and can change which is lowest.", "r²SCAN+U can choose the wrong magnetic order, or give one to a crystal that really has none."], "caution": "The crystal's structure or ground state is in some doubt; see the notes after the results.", "structure": {"cell": {"a": 5.08, "c": 5.366}, "sites": [["Sr", "1a", 0, 0, 0], ["Mn", "1d", "1/3", "2/3", 0.5], ["Ir", "1f", "2/3", "1/3", 0.5], ["O", "6l", 0.0045, 0.379, 0.6961]], "relaxed_in": "r²SCAN+U (U = 1.7 eV on Mn)", "starting_structure": "a calculated one from the Alexandria database"}, "values": {"filled_shells": {"Mn 3d": {"electrons_per_atom": 4.8, "centre_eV": -4.31, "lower_mark_eV": -6.4, "upper_mark_eV": -1.6}, "Ir 5d": {"electrons_per_atom": 6.0, "centre_eV": -5.0, "lower_mark_eV": -6.8, "upper_mark_eV": -0.5}, "O 2p": {"electrons_per_atom": 4.9, "centre_eV": -3.28, "lower_mark_eV": -6.4, "upper_mark_eV": -1.1}}, "shares_within_0.3_eV_of_the_valence_band_top_percent": {"O 2p": 60, "Ir 5d": 35, "Mn 3d": 2, "Sr 4d": 1, "the rest": 2}, "shares_within_0.3_eV_of_the_conduction_band_bottom_percent": {"Ir 5d": 46, "O 2p": 44, "Mn 3d": 5, "Sr 4d": 2, "the rest": 3}, "shares_of_the_highest_filled_state_percent": {"O 2p": 65, "Ir 5d": 33, "Sr 4d": 1, "the rest": 2}, "shares_of_the_lowest_empty_state_percent": {"Ir 5d": 53, "O 2p": 37, "Sr 4d": 3, "Mn 3d": 2, "the rest": 5}}, "ground_state": {"method": "r²SCAN+U", "program": "our DFT code", "energy_above_hull_meV_per_atom": 0, "magnetic_order": "antiferromagnetic"}, "notes_on_the_results": {"notes": ["The remaining notes are on the crystal's structure and ground state.", "The crystal has moments on Ir, which has no U, and in our tests on such compounds the gap in r²SCAN+U was typically a third of HSE06's."]}, "run_times": {"this_property": ["Our DFT code, r²SCAN+U single point with density of states, 2 runs (18 atoms, 147 k-points, 1,014-point k-mesh for the density of states, spin-polarised): 37 to 75 s each on 16 vCPUs.", "Of these, the runs added for the analysis of the shells (methods run: r²SCAN+U) used 20 vCPU-minutes.", "Of these, the runs added for the analysis of the band edges (methods run: r²SCAN+U) used 9.9 vCPU-minutes.", "A calculation may also rest on runs that weren't added for it."]}}